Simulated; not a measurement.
{"formula": "PuReB4", "space_group": "Pbam", "property": "altermagnetism and spin splitting", "method": {"name": "r²SCAN", "program": "dft", "known_error": "Its classing of a given order agreed with a second analysis for all 137 antiferromagnets in our tests, so it is as sure as the calculated order and structure."}, "notes": ["These values belong to the calculated collinear order, which may well not be the real one, and another order would have others.", "The values leave out spin–orbit coupling.", "The remaining notes are on the crystal's structure and ground state.", "A partly filled 5f shell has several states in r²SCAN, and a calculation can end in one that is up to 0.1 eV per atom above the lowest, with another gap and another ranking of the magnetic orders. In our tests, r²SCAN's volumes for metals with moments on plutonium ran from 6% too small to 10% too large.", "The moments on plutonium are the spins alone, without the orbital moment, which opposes the spin and is usually as large or larger. The real moments on plutonium, and their order, may be quite different, and in many such metals they vanish. With five 5f electrons plutonium's real moment is about 1 μB at most, and with six it is zero, so a larger spin here doesn't mean a larger real moment.", "DFT can miss strong correlation in the 5f bands of plutonium, so the real states at the Fermi level may be quite different.", "r²SCAN can give a metal moments that are too large, or that the real one lacks, and can choose the wrong order."], "values": {"is_altermagnet": false, "largest_spin_moment_within_a_sphere_μB": 4.3, "best_other_order_less_best_altermagnet_meV_per_magnetic_atom": -94}, "structure": {"cell": {"a": 5.983, "b": 11.591, "c": 3.608}, "sites": [["Pu", "4g", 0.1261, 0.1502, 0], ["Re", "4g", 0.1344, 0.4107, 0], ["B", "4h", 0.0247, 0.6916, 0.5], ["B", "4h", 0.1137, 0.5469, 0.5], ["B", "4h", 0.1369, 0.9683, 0.5], ["B", "4h", 0.2136, 0.8142, 0.5]], "relaxed_in": "r²SCAN", "starting_structure": "a calculated one from the Materials Project"}, "ground_state": {"method": "r²SCAN", "program": "dft", "energy_above_hull_meV_per_atom": 0, "magnetic_order": "antiferromagnetic"}, "notes_on_the_results": {"notes": ["In the calculated order, spins are opposed in all of the Pu–Pu pairs at 3.61 Å and in 2/3 at 3.79 Å. The real crystal's pattern can be another.", "It isn't an altermagnet, since a translation takes one spin's atoms to the other's, which makes the two spins' bands the same at every k-point. Of the orders that were searched, the best altermagnet lies 94 meV per Pu higher. That compares the best order of each sort on the structure and k-points of the search's rougher runs, and so leaves out what each gains by relaxing.", "The remaining notes are on the crystal's structure and ground state.", "Spin–orbit coupling takes the ground state's density of states at the Fermi level from 0.26 to 0.41 per eV per atom."]}}